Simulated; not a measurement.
{"material": "amorphous SiO₂/largely crystalline HfO₂ with an oxide layer of 75% Li and 25% Eu", "family": "dipole layers between amorphous silica and largely crystalline hafnia", "design": {"dopant": "Li", "codopant": "Eu", "share": 25}, "added_cations_1e14_per_cm2": {"Eu": 1.81, "Li": 5.44}, "method": "Learned potentials made this structure. NEP89 quenched the two films, and PET-MAD relaxed them, and then, with every mass set to 25 u, melted the middle of the stack at 5000 K, held it at 3200 K for 4.5 ps, cooled it to 1400 K in 9 ps and then to 100 K, and relaxed it. r²SCAN in VASP at 420 eV (PAW, Γ point, dipole correction) then relaxed it for up to 12 steps, towards 0.12 eV/Å. Atoms tagged 0 stayed where the potentials put them, and those tagged 2 moved as one body. A threshold shift is the vacuum step of a blank, which is the same stack with a layer of HfO₂, less this stack's. The learned potential is poor for open 4f shells, so it melted Y in place of Eu, and only the DFT relaxation tells the two apart. There Eu is trivalent, with its 4f electrons held in the core, so their levels are left out of the gap. Our DFT code has no PAW file of Eu, Gd or Yb with 4f in the core, so VASP calculated these cells. The undoped ones are our DFT code's.", "check_against_measurements": "This method missed its check: for six elements, differences between mean shifts were 0.32 V off, where 0.25 was allowed and predicting no change gives 0.44. That supports a large change's direction, and not its size. The other quantities are unchecked. No measured shift was compared for Eu. No measured shift was compared for Li.", "limits": "There is no silicon channel, gate metal or fixed charge, and the layer was put at the interface by hand. The potentials have no explicit long-range electrostatics. PET-MAD's energies favour large dipoles more than r²SCAN's do, so it probably exaggerates differences between layers. The slab's free faces can set its gap. The melt's height is fixed by an assumed volume for each oxide, which the added thickness mostly repeats.", "note": "This is one small glass. Its step scatters from glass to glass by 0.6 to 1.2 V, depending on the layer, so only the mean of many is a prediction. A state's shares are of its weight inside VASP's PAW spheres, and another division would give other shares.", "zero_of_the_shifts": "The blank only adds HfO₂ to HfO₂, which should shift nothing, yet its vacuum step lies 0.26 ± 0.05 V from that of the stack with no layer, for an unknown cause. So the zero of these shifts is unsure by about that much, and those from the blank were mostly more negative than the measured ones.", "threshold_shift_of_all_cells_V": {"mean": -0.708, "standard_error": 0.075, "cells": 128, "mean_from_the_stack_with_no_layer": -0.443}, "r2SCAN": {"vacuum_step_hafnia_less_silica_eV": -0.94, "slab_gap_eV": 4.372, "highest_filled_state_shares": {"Si": 0.0, "O": 0.96, "Hf": 0.03, "Eu": 0.0, "Li": 0.01}, "lowest_empty_state_shares": {"Si": 0.0, "O": 0.15, "Hf": 0.85, "Eu": 0.0, "Li": 0.0}, "threshold_shift_V": -0.601, "largest_force_left_eV_per_angstrom": 0.113, "dopants": {"Eu": {"effective_coordination_number": 5.65, "oxygen_bond_angstrom": 2.322, "share_of_its_oxygens_on_Si": 0.18, "share_of_its_oxygens_on_Hf": 1.0}, "Li": {"effective_coordination_number": 3.07, "oxygen_bond_angstrom": 1.974, "share_of_its_oxygens_on_Si": 0.76, "share_of_its_oxygens_on_Hf": 0.65}}, "Si_O_Si_bridges": 39, "oxygens_on_one_Si": 18, "O_O_bonds": 0}, "structure_from_the_learned_potentials": {"cell_angstrom": [10.5, 10.5, 29.0], "elements": "Si O Si O O O O Si Si Si O Si Si O O O O O Si O O O Si Si O O Si O O Si Si O Si O O O O O Si O O Si O O O O O Si Si O O O O Si Si O O O O O O Si Si O O O O Si O Si O O O Hf Hf O Hf Hf O Hf Hf O O O O O O O O O Hf Hf Hf O O O O O O O Hf Hf Hf Hf O O O O Hf O O O Hf O O Hf O O O O O Hf O O O O O Hf O O O O Hf O Hf Hf Hf Hf O O O O O Hf Eu O O O Li Li Li Eu Li O Li O Li O", "tags": "11111001000011011001110101010110000100111000010100101100000111001011101122211121121121111122211112121112121211111212221211212212111211111211122111111111111111", "positions_angstrom": [[6.542, 6.698, 10.138], [3.854, 4.035, 16.449], [0.525, 3.928, 10.86], [3.286, 1.247, 12.527], [7.062, 0.723, 9.829], [4.228, 0.771, 6.422], [3.615, 0.023, 8.776], [0.741, 6.825, 10.381], [8.544, 1.323, 6.537], [1.654, 8.799, 7.042], [7.317, 7.693, 6.519], [6.32, 3.353, 6.574], [7.686, 8.146, 14.344], [9.409, 3.845, 11.027], [10.498, 6.438, 8.963], [7.705, 6.636, 14.918], [0.762, 5.474, 11.353], [3.289, 8.769, 6.873], [4.272, 9.977, 7.391], [6.835, 8.236, 10.515], [1.791, 3.313, 14.616], [10.278, 5.025, 14.576], [1.027, 1.058, 6.253], [6.326, 2.165, 9.655], [3.034, 5.487, 8.438], [5.17, 1.954, 10.909], [7.544, 6.204, 7.161], [10.469, 7.953, 11.219], [8.376, 9.32, 8.402], [4.854, 0.9, 12.168], [7.862, 4.222, 11.385], [3.107, 3.1, 7.548], [0.102, 6.146, 7.383], [7.594, 2.522, 5.989], [7.888, 10.376, 6.122], [0.738, 0.324, 12.804], [9.104, 5.886, 6.854], [1.35, 9.315, 8.583], [1.742, 1.294, 11.971], [9.692, 0.095, 10.375], [3.423, 4.896, 11.202], [2.081, 4.222, 8.083], [1.308, 1.248, 7.858], [0.946, 4.78, 7.076], [2.177, 1.953, 5.475], [6.482, 4.166, 15.779], [8.712, 1.345, 8.182], [6.591, 9.088, 11.858], [7.343, 9.203, 7.122], [6.665, 4.953, 6.581], [5.718, 0.987, 13.594], [1.139, 9.95, 5.995], [5.166, 9.865, 11.739], [3.463, 5.944, 9.997], [8.544, 0.18, 9.306], [5.803, 9.532, 7.513], [6.145, 2.661, 8.052], [0.892, 7.412, 6.733], [7.179, 6.339, 8.74], [7.445, 3.861, 12.887], [1.22, 3.716, 9.413], [1.238, 4.781, 15.128], [2.012, 0.276, 8.97], [4.918, 3.121, 5.737], [2.338, 7.136, 10.275], [10.025, 1.533, 5.893], [1.822, 0.771, 10.454], [4.901, 4.335, 15.246], [7.071, 3.46, 10.218], [3.613, 2.255, 6.248], [4.948, 6.584, 9.987], [7.312, 5.778, 11.261], [2.06, 9.676, 21.676], [9.066, 8.005, 22.807], [0.327, 5.568, 21.198], [8.869, 7.212, 17.126], [9.017, 2.647, 20.653], [10.27, 4.156, 18.16], [9.076, 4.579, 21.704], [5.577, 7.764, 18.998], [6.945, 2.572, 14.443], [7.317, 6.76, 22.935], [0.268, 8.831, 19.221], [6.962, 1.232, 16.046], [5.564, 1.612, 22.381], [0.618, 1.197, 16.392], [5.454, 6.883, 17.125], [2.444, 7.322, 17.273], [2.073, 2.179, 18.452], [4.914, 3.33, 13.994], [3.807, 0.277, 22.214], [7.308, 0.276, 22.225], [5.564, 8.013, 22.8], [4.008, 9.023, 19.43], [3.665, 1.138, 20.4], [8.812, 1.93, 14.238], [3.837, 3.702, 20.081], [3.819, 9.199, 23.517], [7.145, 9.314, 15.302], [9.067, 1.609, 22.397], [0.368, 0.467, 18.365], [2.289, 2.406, 16.363], [3.929, 0.423, 18.446], [3.827, 5.571, 21.197], [3.854, 6.343, 19.321], [2.066, 1.613, 22.379], [7.332, 3.677, 20.171], [2.055, 7.106, 21.0], [3.731, 7.099, 15.788], [8.622, 4.471, 17.29], [9.191, 10.177, 17.565], [5.45, 9.853, 17.517], [2.124, 2.663, 20.599], [5.577, 4.585, 21.694], [7.861, 10.01, 12.171], [0.306, 0.275, 22.224], [5.557, 7.105, 20.994], [3.816, 6.758, 22.938], [6.641, 7.978, 13.078], [0.312, 9.195, 23.525], [3.809, 1.067, 16.367], [9.035, 7.844, 18.985], [7.306, 9.198, 23.525], [9.418, 2.232, 18.618], [2.076, 4.583, 21.695], [0.317, 6.754, 22.944], [7.435, 1.174, 20.419], [7.332, 5.569, 21.196], [0.339, 3.656, 20.169], [2.136, 10.013, 18.134], [2.227, 6.022, 14.753], [5.565, 9.678, 21.665], [7.362, 5.908, 16.887], [9.236, 8.69, 14.013], [9.82, 9.583, 12.085], [2.228, 8.076, 19.05], [5.595, 2.685, 20.577], [2.063, 8.008, 22.805], [7.303, 8.904, 19.192], [4.17, 8.837, 15.046], [0.409, 1.085, 20.379], [9.069, 7.102, 20.999], [9.06, 9.672, 21.679], [5.336, 10.361, 15.541], [9.151, 0.229, 15.436], [10.473, 5.95, 19.172], [1.129, 2.824, 11.914], [5.466, 1.808, 18.744], [10.087, 3.25, 13.827], [3.811, 4.737, 18.259], [4.243, 3.591, 12.184], [7.275, 0.559, 18.276], [2.362, 5.637, 12.649], [7.226, 6.265, 19.104], [6.554, 5.842, 13.491], [4.882, 5.848, 14.658], [9.655, 6.633, 15.212], [1.197, 4.344, 16.78]]}, "structure_after_r2SCAN": {"cell_angstrom": [10.5, 10.5, 29.0], "elements": "Si O Si O O O O Si Si Si O Si Si O O O O O Si O O O Si Si O O Si O O Si Si O Si O O O O O Si O O Si O O O O O Si Si O O O O Si Si O O O O O O Si Si O O O O Si O Si O O O Hf Hf O Hf Hf O Hf Hf O O O O O O O O O Hf Hf Hf O O O O O O O Hf Hf Hf Hf O O O O Hf O O O Hf O O Hf O O O O O Hf O O O O O Hf O O O O Hf O Hf Hf Hf Hf O O O O O Hf Eu O O O Li Li Li Eu Li O Li O Li O", "tags": "11111001000011011001110101010110000100111000010100101100000111001011101122211121121121111122211112121112121211111212221211212212111211111211122111111111111111", "positions_angstrom": [[6.51, 6.828, 10.081], [3.807, 4.331, 16.294], [0.505, 3.988, 10.829], [3.24, 1.341, 12.49], [7.083, 0.781, 9.85], [4.228, 0.771, 6.422], [3.615, 0.023, 8.776], [0.75, 6.856, 10.367], [8.544, 1.323, 6.537], [1.654, 8.799, 7.042], [7.317, 7.693, 6.519], [6.32, 3.353, 6.574], [7.619, 8.327, 14.237], [9.383, 4.007, 10.943], [10.498, 6.438, 8.963], [7.632, 6.817, 14.796], [0.822, 5.51, 11.336], [3.289, 8.769, 6.873], [4.272, 9.977, 7.391], [6.803, 8.375, 10.415], [1.786, 3.635, 14.44], [10.245, 5.328, 14.416], [1.027, 1.058, 6.253], [6.332, 2.218, 9.644], [3.034, 5.487, 8.438], [5.117, 2.045, 10.824], [7.544, 6.204, 7.161], [10.464, 7.975, 11.196], [8.376, 9.32, 8.402], [4.805, 1.018, 12.095], [7.837, 4.372, 11.309], [3.107, 3.1, 7.548], [0.102, 6.146, 7.383], [7.594, 2.522, 5.989], [7.888, 10.376, 6.122], [0.688, 0.374, 12.802], [9.104, 5.886, 6.854], [1.35, 9.315, 8.583], [1.69, 1.345, 11.95], [9.726, 0.1, 10.335], [3.48, 4.985, 11.158], [2.081, 4.222, 8.083], [1.308, 1.248, 7.858], [0.946, 4.78, 7.076], [2.177, 1.953, 5.475], [6.431, 4.431, 15.655], [8.712, 1.345, 8.182], [6.569, 9.236, 11.758], [7.343, 9.203, 7.122], [6.665, 4.953, 6.581], [5.715, 1.189, 13.466], [1.139, 9.95, 5.995], [5.133, 9.992, 11.661], [3.471, 6.022, 9.952], [8.544, 0.18, 9.306], [5.803, 9.532, 7.513], [6.145, 2.661, 8.052], [0.892, 7.412, 6.733], [7.179, 6.339, 8.74], [7.41, 4.063, 12.812], [1.225, 3.721, 9.405], [1.209, 5.092, 14.964], [2.012, 0.276, 8.97], [4.918, 3.121, 5.737], [2.335, 7.199, 10.223], [10.025, 1.533, 5.893], [1.806, 0.782, 10.45], [4.865, 4.593, 15.093], [7.047, 3.539, 10.193], [3.613, 2.255, 6.248], [4.924, 6.722, 9.896], [7.27, 5.924, 11.214], [2.035, 10.0, 21.434], [9.041, 8.328, 22.564], [0.302, 5.892, 20.956], [8.839, 7.493, 16.919], [8.99, 2.983, 20.441], [10.251, 4.445, 17.954], [9.051, 4.902, 21.461], [5.554, 8.092, 18.768], [6.912, 2.817, 14.355], [7.292, 7.083, 22.692], [0.28, 9.127, 19.026], [6.931, 1.466, 15.873], [5.539, 1.936, 22.138], [0.638, 1.491, 16.207], [5.426, 7.176, 16.91], [2.444, 7.693, 17.052], [2.068, 2.506, 18.242], [4.886, 3.513, 13.902], [3.782, 0.601, 21.971], [7.283, 0.6, 21.982], [5.539, 8.337, 22.557], [4.002, 9.346, 19.248], [3.635, 1.469, 20.181], [8.793, 2.24, 14.138], [3.812, 4.027, 19.862], [3.794, 9.523, 23.274], [7.1, 9.537, 15.149], [9.042, 1.932, 22.154], [0.373, 0.777, 18.167], [2.293, 2.705, 16.176], [3.92, 0.742, 18.251], [3.802, 5.895, 20.954], [3.821, 6.673, 19.09], [2.041, 1.936, 22.136], [7.311, 4.013, 19.94], [2.03, 7.429, 20.757], [3.73, 7.379, 15.6], [8.621, 4.746, 17.076], [9.236, 10.411, 17.385], [5.411, 10.121, 17.342], [2.104, 2.989, 20.378], [5.552, 4.909, 21.451], [7.877, 10.107, 12.101], [0.281, 0.598, 21.981], [5.532, 7.428, 20.752], [3.791, 7.081, 22.695], [6.582, 8.128, 12.968], [0.287, 9.518, 23.282], [3.793, 1.348, 16.175], [9.047, 8.162, 18.75], [7.281, 9.521, 23.282], [9.405, 2.521, 18.415], [2.051, 4.906, 21.452], [0.292, 7.077, 22.701], [7.399, 1.548, 20.221], [7.307, 5.893, 20.954], [0.317, 3.977, 19.952], [2.135, 10.341, 17.966], [2.198, 6.331, 14.599], [5.54, 10.001, 21.422], [7.336, 6.164, 16.746], [9.204, 8.778, 13.914], [9.821, 9.601, 12.033], [2.238, 8.411, 18.842], [5.577, 3.015, 20.355], [2.038, 8.332, 22.562], [7.297, 9.185, 18.984], [4.16, 9.109, 14.849], [0.396, 1.407, 20.157], [9.044, 7.425, 20.756], [9.035, 9.996, 21.436], [5.309, 10.611, 15.379], [9.223, 0.445, 15.209], [10.416, 6.249, 18.94], [1.034, 2.848, 11.873], [5.426, 2.133, 18.537], [10.042, 3.555, 13.708], [3.779, 5.022, 18.084], [4.312, 3.687, 12.08], [7.289, 0.854, 18.08], [2.496, 5.756, 12.624], [7.186, 6.565, 18.88], [6.532, 6.047, 13.323], [4.815, 6.075, 14.438], [9.621, 6.944, 15.062], [1.178, 4.643, 16.6]]}, "run_times": ["melt and quench of 2 cells with the learned potential PET-MAD, 64 runs (158 atoms): 2,385 to 8,023 s each on 4 vCPUs (AMD EPYC, Intel Xeon).", "r²SCAN relaxation in VASP, 128 runs (158 atoms): 841 to 3,343 s each on 16 vCPUs (AMD EPYC, Intel Xeon).", "HSE06 single point in VASP, 4 runs (158 atoms): 1,158 to 1,667 s each on 16 vCPUs (AMD EPYC, Intel Xeon)."]}